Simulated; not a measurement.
{"formula": "Na2Fe(CO3)(PO4)", "space_group": "P2_1/m", "property": "magnetic ground state among collinear orders", "method": {"name": "r²SCAN+U (U = 2.5 eV on Fe)", "program": "dft", "known_error": "On oxides and halides with a U in our tests, it told rightly whether a magnet has a net moment or is an antiferromagnet in 158 of 184, missed measured ordered moments by 0.3 μB on average, and gave an order to 10 of 11 that really have none. Its competing phases and elements may have used any of our builds. Put on one zero, their energies agreed within 0.13 meV per atom in nine of ten, but about one magnetic run in fifty ended in another state."}, "notes": ["The moments are spins alone, and a site's is that within a sphere whose radius is about 0.4 of its atom's shortest bond.", "A label such as O1 counts that element's sites, in the structure's order.", "In our tests on oxides, the gap in r²SCAN with a U missed measured ones by 0.5 eV on average, and was about as often too wide as too narrow."], "caution": "Some of these results are doubtful; see the notes after them.", "structure": {"cell": {"a": 5.176, "b": 6.514, "c": 8.914, "beta": 91.1}, "sites": [["Na", "4f", 0.2362, 0.0049, 0.2741], ["Fe", "2e", 0.213, 0.25, 0.8585], ["C", "2e", 0.2745, 0.25, 0.5813], ["P", "2e", 0.7162, 0.25, 0.0732], ["O", "2e", 0.0466, 0.25, 0.6392], ["O", "2e", 0.3163, 0.25, 0.4445], ["O", "2e", 0.4168, 0.25, 0.0502], ["O", "2e", 0.4612, 0.25, 0.6833], ["O", "2e", 0.8412, 0.25, 0.9173], ["O", "4f", 0.2001, 0.5587, 0.8388]], "relaxed_in": "r²SCAN+U (U = 2.5 eV on Fe)", "starting_structure": "a calculated one from the Materials Project"}, "values": {"magnetic_order": "antiferromagnetic", "kind_of_order_is_decided_in_this_method": true, "net_moment_μB_per_formula_unit": 0.0, "site_moments_μB": {"Fe": [4.0, -4.0], "O1": [0.08, -0.08], "O3": [0.08, -0.08], "O4": [0.09, -0.09], "O5": [0.07, -0.07], "O6": [0.06, -0.06]}, "list_of_orders": [{"order": "the ground state's order (spins opposed in half of the Fe–Fe pairs at 4.70 Å, half at 5.05 Å, none at 5.18 Å and half at 7.47 Å)", "energy_meV_per_magnetic_atom": -9.6}, {"order": "spins opposed in half of the Fe–Fe pairs at 4.70 Å, half at 5.05 Å, all at 5.18 Å and half at 7.47 Å", "energy_meV_per_magnetic_atom": -8.8}, {"order": "spins opposed in all of the Fe–Fe pairs at 4.70 Å, all at 5.05 Å, none at 5.18 Å and all at 7.47 Å", "energy_meV_per_magnetic_atom": -2.7}, {"order": "spins opposed in all of the Fe–Fe pairs at 4.70 Å, all at 5.05 Å, none at 5.18 Å and none at 7.47 Å", "energy_meV_per_magnetic_atom": -2.7}, {"order": "parallel spins", "energy_meV_per_magnetic_atom": 0}]}, "ground_state": {"method": "r²SCAN+U", "program": "dft", "energy_above_hull_meV_per_atom": 3}, "notes_on_the_results": {"notes": ["By their coarse meshes of k-points, the list's energies can be several meV off.", "Spins are opposed in half of the Fe–Fe pairs at 4.70 Å and in half at 5.05 Å. The spins form alternating (012) layers, 3.7 Å apart.", "This is the lowest state found from 11 collinear starts. The list's distances and energies, per Fe, are from rougher runs with fewer k-points, on the structure relaxed from parallel spins. With the full k-points, and relaxed only where that promised a gain, this state lies 9.6 meV per Fe below parallel spins. Relaxing this order promised next to no gain, so its structure is the one to which the parallel start relaxed. The list leaves out further states, from −2.1 up."]}}